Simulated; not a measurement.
{"fragment": "Al(N(CH3)2)Cp", "formula": "AlC7H11N", "abbreviations": {"Cp": "cyclopentadienyl, C5H5"}, "face": "Al₃Ti(110)", "about": "Part of a network of reactions for the thermal atomic layer deposition of Al3Ti on itself. The slab was cut from the crystal at rev-vdW-DF2's lattice (a = 3.833, c = 8.610 Å), and is 8.1 Å thick, with its lowest 57% of atoms held and Al outermost. In rev-vdW-DF2 it had the lowest surface energy of 23 endings of 9 low-index faces that aren't polar, each in its smallest cell, at chemical potentials midway between those of the film's equilibria with its two neighbouring solids. In rev-vdW-DF2's tests of this slab with Cl, CO and an adatom, a finer k-mesh than the energies' moved an energy of adsorption by up to 0.03 eV (1.9%), a wider cell (where the site was the same) by 0.007 eV (0.5%), and more held layers by 0.07 eV (4.5%), where the percentages are of those energies' mean size.", "method": "Plane-wave PAW DFT. rev-vdW-DF2 made the structures and vibrations, from starts that learned potentials proposed, and r²SCAN+rVV10, optB88-vdW and RPBE are single points on those structures. optB88-vdW is close kin to rev-vdW-DF2, so their agreement shows little, and RPBE has no dispersion, so it binds large fragments too weakly. A star marks what is adsorbed. Each fragment is alone in its cell on a clean face, where a film that grows is crowded and rough. Energies are electronic, with no zero-point energy unless they say so. The slab is Al66Ti18, with its lowest 48 atoms held, in a cell of 1.40 nm² by 27.5 Å, with a dipole correction. Its k-mesh is 2×2 shifted for structures and 3×3 shifted for energies, which are extrapolated from a Gaussian smearing of 0.2 eV. Each energy had a search for lower electronic states. rev-vdW-DF2's also tested for a magnet, and the other methods have spin only where it found one. Free molecules and solids were relaxed in rev-vdW-DF2 too, in cells and meshes of their own, and each method has one cutoff for them and the slab. Atoms count as bonded within 1.22 times the sum of their covalent radii plus 0.1 Å, and hollows of different stacking aren't told apart. Wavenumbers are with the slab held still, so by the reduced mass the stretch of a bond to one of its atoms is too low, by up to about half where that atom is much the lighter.", "search": "The learned potential PET-MAD relaxed 112 starts, which were made by docking it at random sites. It then tried 96 changes to the lowest. Another learned potential relaxed 144 more starts. DFT relaxed 3 of the proposed structures.", "known_errors": ["Against 9 binding energies of H, O and small molecules on Ru, Rh and Ir, derived from measurements, the mean absolute error was 0.33 eV (29% of the mean size) in rev-vdW-DF2, 0.49 (43%) in r²SCAN+rVV10, 0.33 (29%) in optB88-vdW and 0.29 (25%) in RPBE. In rev-vdW-DF2, all of them were too strong. RPBE's error is mostly that of NH₃ and two alkanes, which it binds too weakly or not at all. In rev-vdW-DF2, 7 differences between them of over 0.2 eV (0.61 on average) were 25% off, and 100% had the right sign. So rev-vdW-DF2 missed our pass mark (0.2 eV and 25%, with differences under 50% off and 85% right in sign). Trends between faces are barely tested. No measured case had a halogen, a precursor or a large ligand, or was on Mo or a compound.", "In all 26 whole reactions that were checked against tabulated enthalpies (of metal halides, carbonyls and RuO₄), all four methods put the way from the gaseous precursor to the film too far uphill, by a mean 1.6 to 1.9 eV a molecule (47% to 57% of the mean size). Their spread doesn't show this error, and how it's shared among the steps is unknown.", "A random 75 early fragments were searched again, about three times as hard and from another seed. In rev-vdW-DF2 that found a state over 0.1 eV lower (3% of a mean formation energy) in 6 of them, by at most 0.8 eV. The larger ones among them had had about 50 to 65 starts on PET-MAD, where later ones have 112."], "formation_energy_eV": {"reaction": "Al(solid) + 7 CH4(g) + NH3(g) → Al(N(CH3)2)(Cp)* + 10 H2(g)", "rev-vdW-DF2": 5.31, "r²SCAN+rVV10": 6.22, "optB88-vdW": 5.14, "RPBE": 7.74, "range": "2.60 eV, 43% of their mean size (1.08 eV without RPBE)", "signs": "agree"}, "in_rev-vdW-DF2": {"bonded": "Al to 4 Al and 1 Ti; N to 1 Al; C to 1 Al", "bonds_to_the_slab_Å": {"Al1–Ti(s)": [2.61], "Al1–Al(s)": [2.74, 2.89, 2.93, 3.11], "N6–Al(s)": [2.04], "C11–Al(s)": [2.55]}, "own_bonds_Å": {"Al1–N6": 1.98, "C2–N6": 1.48, "N6–C7": 1.48, "C11–C13": 1.43, "C13–C15": 1.4, "Al1–C17": 2.15, "C15–C17": 1.45, "C11–C19": 1.41, "C17–C19": 1.44}, "bader_charge_e": -0.7, "bader_charges_e": {"Al1": 0.95, "C2": 0.29, "N6": -1.5, "C7": 0.29, "C11": -0.21, "C13": -0.1, "C15": -0.13, "C17": -0.44, "C19": -0.1}, "work_function_eV": {"clean": 4.3, "with_it": 3.62}, "d_band_centre_of_the_bonded_atoms_when_clean_eV": 1.23, "largest_move_of_a_slab_atom_Å": 0.19, "poses_and_their_eV_above_it_on_the_structures_mesh": [["Al to 4 Al and 1 Ti; N to 1 Al; C to 1 Al", 0.0], ["Al to 3 Al and 1 Ti; N to 1 Al", 0.46]], "structure_Å": "Al1 0.00 0.00 1.35; C2 0.39 -2.50 2.89; H3 1.00 -3.42 2.97; H4 -0.58 -2.77 2.44; H5 0.21 -2.12 3.92; N6 1.09 -1.49 2.07; C7 2.35 -1.12 2.74; H8 2.87 -0.34 2.17; H9 3.02 -1.99 2.82; H10 2.15 -0.75 3.76; C11 -1.27 2.99 2.47; H12 -1.90 3.85 2.22; C13 0.14 3.03 2.69; H14 0.78 3.90 2.55; C15 0.55 1.78 3.16; H16 1.56 1.51 3.46; C17 -0.61 0.91 3.20; H18 -0.69 0.01 3.82; C19 -1.74 1.71 2.81; H20 -2.77 1.37 2.79; Ti(s) -0.20 0.18 -1.24; Al(s) -1.57 -1.98 -0.06; Al(s) 1.19 2.31 0.01; Al(s) 1.28 -2.09 0.13; Al(s) -1.59 2.33 0.04"}, "run_times": ["a search for a fragment's poses with the learned potential PET-MAD (104 atoms): 778 s on 16 vCPUs (AMD EPYC).", "relaxations with a learned potential, and not DFT (104 atoms): 36 s on one shared H100.", "rev-vdW-DF2 relaxation of a slab, 4 runs (84 to 104 atoms): 22 to 839 s each on 16 vCPUs (AMD EPYC, Intel Xeon).", "rev-vdW-DF2 single point on a slab, with a search for lower electronic states, 3 runs (84 to 104 atoms): 15 to 220 s each on 16 vCPUs (AMD EPYC).", "r²SCAN+rVV10 single point on a slab, with a search for lower electronic states, 2 runs (84 to 104 atoms): 85 to 151 s each on 16 vCPUs (AMD EPYC).", "optB88-vdW single point on a slab, with a search for lower electronic states, 2 runs (84 to 104 atoms): 29 to 40 s each on 16 vCPUs (AMD EPYC).", "RPBE single point on a slab, with a search for lower electronic states, 2 runs (84 to 104 atoms): 21 to 54 s each on 16 vCPUs (AMD EPYC, Intel Xeon).", "rev-vdW-DF2 force constants of an adsorbate by finite differences in the DFT code, 4 runs (104 atoms): 358 to 745 s each on 16 vCPUs (AMD EPYC, Intel Xeon)."]}